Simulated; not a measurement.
{"fragment": "Al(CH3)", "formula": "AlCH3", "covered_by": "Al*, 16 in the cell, or 15.8 a nm²", "face": "RhAl(110)", "about": "Part of a network of reactions for the thermal atomic layer deposition of RhAl on itself. The slab was cut from the crystal at rev-vdW-DF2's lattice (a = 2.990 Å), and is 6.4 Å thick, with its lowest 50% of atoms held and Al and Rh outermost. In rev-vdW-DF2 it had the lowest surface energy of 8 endings of 5 low-index faces that aren't polar, each in its smallest cell, at chemical potentials midway between those of the film's equilibria with its two neighbouring solids. In rev-vdW-DF2's tests of this slab with Cl, CO and an adatom, a finer k-mesh than the energies' moved an energy of adsorption by up to 0.04 eV (2.3%), a wider cell (where the site was the same) by 0.009 eV (0.5%), and more held layers by 0.06 eV (3.7%), where the percentages are of those energies' mean size.", "method": "Plane-wave PAW DFT in our DFT code. rev-vdW-DF2 made the structures and vibrations, from starts that learned potentials proposed, and r²SCAN+rVV10, optB88-vdW and RPBE are single points on those structures. optB88-vdW is close kin to rev-vdW-DF2, so their agreement shows little. RPBE has no dispersion, so it binds large fragments too weakly, to the slab and to each other. A star marks what is adsorbed. Energies are electronic, with no zero-point energy unless they say so. PET-MAD ran with D3 dispersion. The slab is Al32Rh32, with its lowest 32 atoms held, in a cell of 1.01 nm² by 25 Å, with a dipole correction. Its k-mesh is 2×2 shifted for structures and 3×3 for energies, which are extrapolated from a Gaussian smearing of 0.2 eV. Each energy had a search for lower electronic states. rev-vdW-DF2's also tested for a magnet, and the other methods have spin only where it found one. In a bond or a structure the slab's atoms are marked (s) and the layer's (l), and z is from the slab's highest atom under the layer alone. Atoms count as bonded within 1.22 times the sum of their covalent radii plus 0.1 Å, and hollows of different stacking aren't told apart. Wavenumbers are with the slab held still, so by the reduced mass the stretch of a bond to one of its atoms is too low, by up to about half where that atom is much the lighter. The layer is held still too, so the stretch of a heavy atom's bond to one of its light atoms can be several times too low. The layer serves as the surface. Its atoms stay near their places in the lowest arrangement found in which all touch the slab, and none of the slab's moves by over about 1.8 Å. Each energy is taken against that layer alone. Whatever the equation names is added to the whole layer. Whether such a layer would form, or last at a process's temperature, isn't tested here.", "the_layer_alone_in_rev-vdW-DF2": {"copies_by_their_bonds": {"Al to 1 Al and 1 Rh": 4, "Al to 1 Al and 2 Rh": 4, "Al to 2 Al and 1 Rh": 4, "Al to 2 Al": 2, "Al to 2 Al and 2 Rh": 2}, "contacts_of_bonding_length_between_copies": {"Al–Al": 48}}, "known_errors": ["Against 9 binding energies of H, O and small molecules on Ru, Rh and Ir, derived from measurements, the mean absolute error was 0.33 eV (29% of the mean size) in rev-vdW-DF2, 0.49 (43%) in r²SCAN+rVV10, 0.33 (29%) in optB88-vdW and 0.29 (25%) in RPBE. In rev-vdW-DF2, all of them were too strong. RPBE's error is mostly that of NH₃ and two alkanes, which it binds too weakly or not at all. In rev-vdW-DF2, 7 differences between them of over 0.2 eV (0.61 on average) were 25% off, and 100% had the right sign. So rev-vdW-DF2 missed our pass mark (0.2 eV and 25%, with differences under 50% off and 85% right in sign). Trends between faces are barely tested. No measured case had a halogen, a precursor or a large ligand, or was on Mo or a compound.", "In all 26 whole reactions that were checked against tabulated enthalpies (of metal halides, carbonyls and RuO₄), all four methods put the way from the gaseous precursor to the film too far uphill, by a mean 1.6 to 1.9 eV a molecule (47% to 57% of the mean size). Their spread doesn't show this error, and how it's shared among the steps is unknown.", "That check is of clean faces. Among spectators only two values were checked, water's binding among O on Ru and CO's barrier to burning among O on Rh (with 0.44 of a layer, against the measured 0.5), and the mean absolute error was 0.18 eV (20% of the mean size) in rev-vdW-DF2, 0.33 (37%) in r²SCAN+rVV10, 0.18 (21%) in optB88-vdW and 0.27 (30%) in RPBE. These are too few for a pass.", "A lower arrangement may exist. A fragment that is no step's reactant has seldom had such a start.", "Of 161 random states and tops on covered faces, a search twice as long from another seed found one lower by over 0.1 eV for 29 (18%), by 1.12 eV at most, and only a higher one for 25. It found one for 1 of the 2 that had none.", "In 14 random cases with no spin in the narrower cells, VASP's r²SCAN+rVV10 gave the saddles' heights over their two ends within 0.008 eV of this program's on average (1.0% of their mean size), and 0.04 eV at worst."], "search": "The learned potential PET-MAD relaxed 40 starts, and then 16 changes to the lowest. Another learned potential relaxed the lowest again, with more starts. DFT relaxed 3 of the proposed structures.", "reaction": "Al(solid) + CH4(g) → Al(CH3)* + 0.5 H2(g)", "its_energy_eV": {"covered": {"rev-vdW-DF2": 0.33, "r²SCAN+rVV10": 0.53, "optB88-vdW": 0.18, "RPBE": 0.65, "range": "0.47 eV, 111% of their mean size (0.35 eV without RPBE)", "signs": "agree"}, "clean": {"rev-vdW-DF2": -0.95, "r²SCAN+rVV10": -1.01, "optB88-vdW": -1.03, "RPBE": -0.64}}, "rise_from_the_clean_face_eV": {"rev-vdW-DF2": 1.28, "r²SCAN+rVV10": 1.54, "optB88-vdW": 1.21, "RPBE": 1.29, "range": "0.33 eV, 25% of their mean size (0.33 eV without RPBE)", "signs": "agree"}, "in_rev-vdW-DF2": {"bonded": "Al to 4 Al", "bonded_on_the_clean_face": "Al to 2 Al and 2 Rh", "bonds_to_the_slab_Å": {"Al1–Al(l)": [2.6, 2.64, 2.72, 2.72]}, "own_bonds_Å": {"Al1–C2": 1.97, "C2–H3": 1.1, "C2–H4": 1.1, "C2–H5": 1.1}, "bader_charge_e": 0.41, "bader_charges_e": {"Al1": 1.09, "C2": -0.71, "H3": 0.01, "H4": 0.01, "H5": 0.01}, "work_function_eV": {"the_layer_alone": 4.21, "with_it": 4.1}, "wavenumbers_cm-1": "60 75 76 150 203 212 617 635 639 1159 1396 1398 2936 3018 3019", "structure_Å": "Al1 0.00 0.00 4.24; C2 0.53 -0.38 6.11; H3 0.75 0.56 6.64; H4 -0.28 -0.89 6.64; H5 1.42 -1.02 6.14; Al(l) 1.44 -1.02 2.28; Al(l) -1.18 -1.19 2.11; Al(l) -1.96 1.38 3.24; Al(l) 0.73 1.51 2.11"}, "doubts": ["Some of these results are doubtful; see the notes after them."], "notes_on_the_results": {"doubts": ["Al(CH3)* moves distant atoms of the slab or the layer by up to 1.0 Å, so its energy may include a change of the face itself."]}, "run_times": ["a search for a fragment's layers with the learned potential PET-MAD (84 atoms): 952 s on 16 vCPUs (AMD EPYC).", "anneals by molecular dynamics, and relaxations with a learned potential, and not DFT (80 atoms): 127 s on one shared H100.", "relaxations with a learned potential, and not DFT, 2 runs (80 to 85 atoms): 1 to 6 s each on one shared H100.", "rev-vdW-DF2 relaxation of a slab in our DFT code, 6 runs (80 to 85 atoms): 39 to 237 s each on 16 vCPUs (AMD EPYC, Intel Xeon).", "rev-vdW-DF2 single point on a slab in our DFT code, with a search for lower electronic states, 4 runs (80 to 85 atoms): 18 to 320 s each on 16 vCPUs (AMD EPYC, Intel Xeon).", "a search for a fragment's poses with the learned potential PET-MAD (85 atoms): 208 s on 16 vCPUs (Intel Xeon).", "r²SCAN+rVV10 single point on a slab in our DFT code, with a search for lower electronic states, 2 runs (80 to 85 atoms): 91 to 175 s each on 16 vCPUs (AMD EPYC, Intel Xeon).", "optB88-vdW single point on a slab in our DFT code, with a search for lower electronic states, 2 runs (80 to 85 atoms): 45 to 91 s each on 16 vCPUs (Intel Xeon).", "RPBE single point on a slab in our DFT code, with a search for lower electronic states, 2 runs (80 to 85 atoms): 99 to 141 s each on 16 vCPUs (Intel Xeon).", "rev-vdW-DF2 force constants of an adsorbate by finite differences in our DFT code (85 atoms): 397 s on 16 vCPUs (Intel Xeon)."]}